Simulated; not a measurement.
{"formula": "AuCl3", "space_group": "P2_1/c", "property": "a structure, formation energy and energy above competing phases from up to four learned potentials", "method": {"name": "a look by learned potentials, starting from the crystal as relaxed in r²SCAN+rVV10", "program": "UPET 0.3.1; MACE 0.3.16; ASE 3.30", "run_in": "the learned potential PET-MAD", "as_run": ["Learned potentials relaxed the crystal again, with its symmetry kept, so the structure and all values here come from their relaxations and not from DFT's. They give no moments and no gap. This is PET-MAD's structure."], "in_general": "Up to four learned potentials, and not DFT, relax the crystal, its elements and its likeliest competing phases: PET-MAD 1.6 and PET-OMATPES, which learned r²SCAN, and PET-OMat and MACE-MPA-0, which learned PBE. The first that suits it gives the values. None has dispersion or tells magnetic orders apart. For nine in ten dense, nonmagnetic crystals, volume was within 1% of r²SCAN's, and energy above competing phases within 25 meV per atom. ASE relaxes each structure, and our own scripts compare their energies. A gas is taken as a solid, with a fixed correction to r²SCAN's gas in the potentials that learned that functional.", "caveats": ["This crystal's bonds form no network in three dimensions. If its parts are held together only weakly, the volume can be far off, since the energy then changes little with the gaps between them and no potential has dispersion."]}, "notes": ["potential | learned from | space group | volume (Å³ per atom) | formation energy (eV per atom) | height above the lowest mixture (meV per atom) | height above the formula's lowest other listed structure (meV per atom)", "Fixed settings of the potentials' relaxations of a crystal and its competing phases, unless a run says otherwise: BFGS moves the atoms and the cell together, in steps of up to 0.15 Å, until the forces are under 0.003 eV/Å or ten energies in a row lie within 0.04 meV per atom. It stops after 300 steps, or fewer in a cell of over 20 atoms, and has then settled only if its energy moved by under 2 meV per atom in the last fifth of those steps."], "caution": "Some of these results are doubtful; see the notes after them.", "values": {"volume_in_a_learned_potential_at_its_own_relaxed_structure_in_Å³_per_atom": 27.23, "formation_energy_in_a_learned_potential_at_its_own_relaxed_structures_in_eV_per_atom": -0.402, "energy_above_competing_phases_in_a_learned_potential_at_its_own_relaxed_structures_in_meV_per_atom": -92}, "structure": {"cell": {"a": 6.447, "b": 10.945, "c": 6.273, "beta": 112.12}, "sites": [["Au", "4e", 0.0301, 0.0881, 0.239], ["Cl", "4e", 0.2112, 0.661, 0.1058], ["Cl", "4e", 0.2645, 0.0042, 0.0661], ["Cl", "4e", 0.3222, 0.1709, 0.53]], "relaxed_in": "r²SCAN+rVV10", "starting_structure": "a measured one from the Crystallography Open Database"}, "notes_on_the_results": {"notes": ["Learned potentials relaxed the crystal again, with its symmetry kept, so the structure and all values here come from their relaxations and not from DFT's. They give no moments and no gap. This is PET-MAD's structure.", "Relaxed AuCl₃: space group P2_1/c, 16 atoms in the primitive cell, 27.23 Å³ per atom, 4.62 g/cm³", "{\"group\": \"P2_1/c\", \"cell\": {\"a\": 6.525, \"b\": 11.231, \"c\": 6.428, \"beta\": 112.34}, \"sites\": [[\"Au\", \"4e\", 0.0257, 0.0878, 0.2317], [\"Cl\", \"4e\", 0.2175, 0.659, 0.1232], [\"Cl\", \"4e\", 0.2624, 0.0048, 0.0691], [\"Cl\", \"4e\", 0.3123, 0.1703, 0.5175]]}", "Neighbours: Au has 4 Cl (1 at 2.26, 1 at 2.27 and 2 at 2.36 Å) [AuCl₄ square, angles 85 to 92°]. Cl1 has 1 Au at 2.27 Å. Cl2 has 2 Au at 2.36 Å (95° apart). Cl3 has 1 Au at 2.26 Å. The shortest Au–Au distance is 3.48 Å.", "The strongest bonds, judged by their lengths, form separate Au₂Cl₆ groups, and the shortest contact between those is Cl–Cl at 3.51 Å.", "PET-MAD | r²SCAN | P2_1/c | 27.23 | −0.402 | −92 | 4", "PET-OMATPES | r²SCAN | P2_1/c | 27.55 | −0.405 | −91 | 0", "PET-OMat | PBE | P2_1/c | 33.92 | −0.283 | −75 | 1", "MACE-MPA-0 | PBE | P2_1/c | 32.22 | −0.257 | −72 | 0", "Each potential's energies are on its own scale. It relaxed the elements too, and the listed phases that were likeliest to compete: 2 compounds of other formulas and 2 other structures of this formula. In PET-MAD the energy above these competing phases is −92 meV per atom, which is the height above the mixture. The crystal lies within 5 meV per atom of the lowest other listed structure in that potential, which counts as a tie.", "In PET-MAD and MACE-MPA-0, the lowest mixture is 75% AuCl₂ (from the Materials Project, space group P-1) and 25% elemental Cl (based on a solid in space group Cmce), by atoms. In PET-OMATPES and PET-OMat, it is 50% AuCl₂ (from the Materials Project, space group P-1) and 50% AuCl₅ (from OQMD, space group Cmcm, relaxed from Cmc2_1), by atoms. In PET-MAD, PET-OMATPES and PET-OMat, the formula's lowest other listed structure is AuCl₃ (space group P2_1/c). In MACE-MPA-0, it is AuCl₃ (from the Materials Project, space group P2_1/c).", "In PET-OMat and MACE-MPA-0, which learned PBE, the volume is at least 16% larger than in PET-MAD and PET-OMATPES, which learned r²SCAN, where about 2% is usual. This crystal's bonds form no network in three dimensions. If its parts are held together only weakly, the volume can be far off, since the energy then changes little with the gaps between them and no potential has dispersion.", "Relaxing the crystal took 30 steps in PET-MAD, 17 steps in PET-OMATPES (from PET-MAD's result), 56 steps in PET-OMat and 52 steps in MACE-MPA-0."]}, "run_times": {"this_calculation": ["The learned potentials MACE-MPA-0, PET-MAD, PET-OMat and PET-OMATPES, relaxation in each, 8 runs: from 28 s (1 atom) to 65 s (32 atoms) on 4 vCPUs (AMD EPYC), summing to 5.9 min."]}}